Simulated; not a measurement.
{"material": "amorphous Ge₃₁Sb₃₁Se₃₈", "family": "infrared chalcogenide glasses", "design": {"base": "Ge", "second": "Sb", "second_percent": 31, "third": "Se", "third_percent": 38, "fourth": null, "fourth_percent": 0}, "nominal_atomic_percent": {"Ge": 31.0, "Sb": 31.0, "Se": 38.0}, "method": "One cell of this glass, which learned potentials quenched from the melt and DFT then relaxed. One cell's values scatter about the glass's. The melts were cooled under a load, which was chosen to bring six trial glasses near their measured densities. So fast a quench leaves more disorder than a real glass has, and the composition may really crystallise or unmix. VASP then calculated the cells in r²SCAN+rVV10 at one k-point, without spin. A learned potential proposes how the ions follow a strain or a field, and directions in which it slides are pinned. That can leave one cell's modulus a fifth too high. The moduli are Voigt's averages, an upper bound. Neighbours are counted within 0.4 Å of the sum of their covalent radii but not across four-membered rings, and their means are over the atoms. The mean bond length averages each kind of bond's median. The formation energy is from the elements' crystals and molecules, with no correction. The electrons' responses are plain r²SCAN's. The spectrum is of independent electrons on a finer mesh, with the empty bands raised by HSE06's shift. Tauc's line is fitted where α is 100,000 to 400,000 per cm. The index is at 1550 nm, from that spectrum alone. The index leaves out the defects' absorption, below the Tauc gap or under 0.25 eV in r²SCAN. A nearly gapless cell's index can be a fifth from the others'.", "check_against_measurements": {"summary": "Against measurements on chalcogenide films and glasses, this method's mean error, and its root-mean-square error in a change, were: density 3% low and 4% (32 cases, and 1 with no value); Young's modulus 14% low and 20% (32 cases); index 7% high and 11% (18 cases); dielectric constant κ 4% high and 24% (8 cases, and 2 with no value); Tauc gap 22% low and 29% (27 cases). Over amorphous materials of all sorts, they were 1% high and 2% for 50 bond lengths, and 1% high and 13% for 53 coordination numbers. Between like materials the Tauc gap did no better than predicting no change. There were too few cases to judge dielectric constant κ. No formation energy or thermal conductivity was compared.", "properties": {"density": {"bar": "met", "least_change_taken_as_resolved": "10%"}, "Young's modulus": {"bar": "missed, with an error in a change of 20%, against a bar of 13% and 44% for predicting no change", "least_change_taken_as_resolved": "22%"}, "refractive index": {"bar": "missed, with an error in a change of 11%, against a bar of 3.5% and 22% for predicting no change", "least_change_taken_as_resolved": "13%"}, "mean bond length": {"bar": "missed, with an error in a change of 2.7% among films, against a bar of 2% and 22% for predicting no change", "least_change_taken_as_resolved": "4%"}, "mean coordination number": {"bar": "missed, with an error in a change of 13% (15% among films), against a bar of 10% and 69% for predicting no change", "least_change_taken_as_resolved": "17%"}}, "failed": {"Tauc gap, between like materials": "an error in a change of 29%, against a bar of 9% and 24% for predicting no change"}}, "atoms_in_the_cell": {"Ge": 30, "Sb": 30, "Se": 37}, "density_g_per_cm3": 5.226, "youngs_modulus_gpa": 30.116, "mean_coordination": 3.01, "mean_bond_length_angstrom": 2.592, "formation_energy_ev_per_atom": -0.052, "static_dielectric_constant": 25.644, "refractive_index": 4.31, "tauc_gap_ev": 0.638, "bulk_modulus_gpa": 20.191, "shear_modulus_gpa": 12.033, "electronic_dielectric_constant": 14.82, "hse06_gap_between_levels_at_gamma_ev": 0.678, "failures": [], "structure_from_the_learned_potential": {"cubic_cell_side_angstrom": 13.919, "positions_angstrom": {"Ge": [[13.778, 9.86, 2.627], [3.466, 6.888, 0.572], [10.066, 4.28, 2.428], [2.101, 2.188, 9.438], [7.868, 13.287, 12.527], [1.503, 1.123, 11.627], [10.166, 3.341, 6.64], [6.227, 11.449, 12.302], [4.068, 8.504, 6.339], [2.782, 11.996, 6.899], [13.801, 7.574, 0.211], [10.682, 5.072, 8.427], [10.563, 0.557, 2.516], [8.253, 2.741, 13.857], [9.547, 7.119, 9.529], [5.563, 7.844, 13.645], [0.958, 4.984, 11.705], [13.571, 13.432, 10.959], [4.582, 11.377, 3.996], [2.263, 9.644, 1.938], [3.948, 11.413, 1.618], [1.124, 10.169, 10.366], [12.592, 11.902, 3.382], [2.606, 5.253, 7.017], [5.759, 10.254, 0.447], [3.618, 9.88, 10.411], [3.264, 13.748, 1.026], [13.526, 4.25, 9.577], [0.694, 11.245, 8.173], [5.48, 8.318, 11.197]], "Sb": [[8.191, 1.14, 5.005], [12.583, 6.37, 12.188], [6.771, 10.61, 5.307], [4.849, 1.267, 2.597], [5.547, 1.813, 8.258], [7.587, 8.415, 3.281], [2.167, 4.522, 0.225], [11.184, 0.52, 11.783], [7.151, 4.654, 10.264], [4.899, 2.75, 5.593], [12.566, 1.518, 4.286], [13.533, 6.039, 2.424], [0.022, 7.776, 10.052], [4.686, 3.248, 13.886], [5.533, 6.755, 9.056], [7.664, 8.419, 8.118], [4.029, 0.734, 12.552], [10.416, 11.417, 4.845], [8.148, 12.304, 3.359], [8.303, 10.317, 1.22], [10.766, 10.069, 7.729], [7.863, 6.846, 0.794], [10.543, 7.534, 6.119], [2.404, 2.97, 2.925], [0.616, 3.895, 5.869], [9.538, 0.943, 9.366], [6.799, 13.347, 6.916], [0.794, 0.835, 1.701], [10.745, 0.66, 6.334], [10.403, 8.758, 3.55]], "Se": [[11.309, 3.698, 10.34], [4.286, 12.062, 11.105], [2.32, 1.915, 5.523], [7.685, 4.356, 2.152], [7.612, 1.302, 11.155], [13.127, 13.015, 8.663], [12.497, 9.485, 0.677], [0.228, 13.278, 4.517], [10.753, 2.531, 0.895], [4.33, 13.641, 4.73], [8.805, 6.169, 11.593], [8.047, 6.787, 6.14], [13.226, 9.819, 6.832], [0.253, 11.462, 12.152], [1.998, 7.522, 7.236], [8.548, 12.55, 8.689], [0.211, 2.181, 13.326], [11.07, 8.864, 10.109], [11.949, 12.86, 1.294], [3.27, 7.657, 2.858], [5.221, 4.917, 11.98], [3.43, 4.133, 9.047], [3.39, 0.364, 8.678], [7.375, 9.804, 11.034], [13.577, 7.979, 4.115], [2.653, 10.252, 4.995], [4.384, 10.347, 8.105], [7.778, 3.357, 6.509], [11.002, 6.28, 1.533], [2.312, 6.781, 10.9], [4.554, 5.312, 5.66], [2.013, 8.694, 13.585], [0.086, 2.36, 8.068], [11.037, 4.437, 4.612], [7.53, 0.471, 0.712], [12.863, 5.805, 7.745], [9.953, 12.2, 12.243]]}}, "structure_relaxed_by_dft": {"cubic_cell_side_angstrom": 14.063, "positions_angstrom": {"Ge": [[13.941, 9.93, 2.619], [3.589, 7.013, 0.617], [10.073, 4.191, 2.661], [2.096, 2.123, 9.399], [7.902, 13.542, 12.631], [1.526, 1.191, 11.719], [9.96, 3.342, 6.745], [6.245, 11.672, 12.314], [4.062, 8.773, 6.353], [2.721, 12.343, 6.952], [13.827, 7.616, 0.105], [10.689, 5.064, 8.497], [10.672, 0.452, 2.557], [8.244, 2.812, 0.31], [9.652, 7.252, 9.666], [5.462, 8.16, 13.534], [1.041, 4.84, 11.801], [13.717, 13.562, 11.194], [4.576, 11.48, 3.894], [2.258, 9.792, 1.829], [3.974, 11.583, 1.501], [1.024, 10.246, 10.435], [12.776, 11.981, 3.431], [2.656, 5.265, 7.021], [5.856, 10.461, 0.335], [3.532, 10.018, 10.366], [3.419, 14.002, 0.989], [13.689, 4.362, 9.513], [0.696, 11.472, 8.302], [5.391, 8.514, 11.086]], "Sb": [[8.181, 0.748, 5.151], [12.767, 6.34, 12.19], [6.84, 10.58, 5.013], [5.014, 1.372, 2.637], [5.721, 1.851, 8.44], [7.618, 8.381, 3.307], [2.351, 4.6, 0.291], [11.326, 0.523, 12.108], [7.242, 4.758, 10.456], [5.155, 2.719, 5.748], [12.573, 1.433, 4.4], [13.529, 6.045, 2.296], [0.11, 7.753, 10.075], [4.86, 3.322, 13.951], [5.674, 6.789, 9.067], [7.778, 8.483, 8.114], [4.088, 0.876, 12.609], [10.585, 11.433, 4.855], [8.399, 12.513, 3.399], [8.425, 9.98, 0.98], [10.999, 10.297, 7.862], [7.838, 7.234, 0.27], [10.919, 7.832, 6.143], [2.512, 3.105, 2.958], [0.762, 3.771, 5.802], [9.786, 0.986, 9.628], [6.828, 13.424, 7.32], [0.962, 0.942, 1.713], [10.741, 0.723, 6.503], [10.448, 8.876, 3.49]], "Se": [[11.47, 3.709, 10.366], [3.998, 12.021, 11.589], [2.475, 1.828, 5.59], [7.774, 3.871, 2.615], [7.932, 1.547, 11.426], [13.167, 13.153, 8.919], [12.654, 9.595, 0.649], [0.109, 13.426, 4.708], [10.845, 2.512, 1.072], [4.649, 13.75, 4.666], [8.958, 6.276, 11.823], [8.524, 6.814, 6.278], [13.437, 9.97, 6.938], [0.25, 11.536, 12.29], [2.059, 7.557, 7.22], [8.587, 12.763, 9.12], [0.287, 2.224, 13.541], [11.237, 8.955, 10.198], [12.171, 12.974, 1.347], [3.442, 7.959, 2.86], [5.176, 4.969, 11.969], [3.317, 4.159, 9.106], [3.51, 0.273, 8.906], [7.292, 10.019, 10.957], [13.753, 7.964, 4.026], [2.627, 10.446, 5.007], [4.362, 10.695, 8.147], [7.606, 3.666, 7.043], [10.978, 6.153, 1.568], [2.334, 6.794, 11.087], [4.622, 5.249, 5.68], [1.974, 8.654, 13.719], [0.079, 2.36, 8.021], [11.024, 4.508, 4.815], [7.486, 0.407, 0.764], [12.803, 5.86, 7.687], [10.0, 12.371, 12.479]]}}, "run_times": ["melt and quench on a learned NEP in LAMMPS, and an anneal on PET-MAD-S 1.6, 6 runs (97 to 103 atoms): 1,110 to 1,207 s each on 4 vCPUs (AMD EPYC).", "r²SCAN+rVV10 relaxation in VASP, 6 runs (97 to 103 atoms): 480 to 1,191 s each on 16 vCPUs (AMD EPYC, Intel Xeon).", "r²SCAN response to a field in VASP, 4 runs (97 to 103 atoms): 1,460 to 3,499 s each on 16 vCPUs (AMD EPYC, Intel Xeon).", "r²SCAN+rVV10 force constants in VASP, 4 runs (97 to 103 atoms): 322 to 504 s each on 16 vCPUs (Intel Xeon).", "r²SCAN+rVV10 elastic constants in VASP, 6 runs (97 to 103 atoms): 605 to 1,240 s each on 16 vCPUs (AMD EPYC, Intel Xeon).", "HSE06 levels in VASP, 4 runs (97 to 103 atoms): 158 to 250 s each on 16 vCPUs (AMD EPYC, Intel Xeon).", "r²SCAN optical spectrum in VASP, 4 runs (97 to 103 atoms): 410 to 705 s each on 16 vCPUs (AMD EPYC, Intel Xeon)."]}